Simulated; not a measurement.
{"formula": "CsRbTiSe2S", "space_group": "C2/m", "property": "band gap", "method": {"name": "HSE06, without phonons or spin–orbit coupling, but for the values that name the coupling", "program": "dft", "known_error": "In our tests on 150 semiconductors to which it gave 1 to 4 eV, HSE06 missed the measured gap by 0.3 eV on average, and was up to about 1 eV too narrow in ionic ones."}, "notes": ["HSE06's band edges were sought on its k-mesh, at points where the ground state's bands lie at or near their edges, and where its own levels pointed to a narrower gap. So a place that symmetry doesn't fix is usually taken from those bands, and is only rough.", "Coordinates of k are in the reciprocal axes of the conventional cell."], "values": {"band_gap_eV": 2.24, "gap_type": "indirect", "valence_top_at": "near k = (0, 0.4, 0)", "conduction_bottom_at": "Γ", "least_direct_gap_eV": 2.27, "least_direct_gap_at": "Γ", "band_gap_with_spin_orbit_eV": 2.23}, "structure": {"cell": {"a": 13.84, "b": 7.2, "c": 10.095, "beta": 124.66}, "sites": [["Cs", "4i", 0.1979, 0, 0.8274], ["Rb", "4i", 0.4216, 0, 0.6366], ["Ti", "4i", 0.1213, 0, 0.1851], ["Se", "4g", 0, 0.2531, 0], ["Se", "4i", 0.1203, 0, 0.4148], ["S", "4i", 0.2996, 0, 0.24]], "relaxed_in": "r²SCAN+rVV10", "starting_structure": "a calculated one from the Open Quantum Materials Database"}, "ground_state": {"method": "r²SCAN+rVV10", "program": "dft", "energy_above_hull_meV_per_atom": 32, "band_gap_eV": 1.52, "magnetic_order": "none"}, "notes_on_the_results": {"notes": ["The gap with spin–orbit coupling is HSE06's, less the 0.01 eV that the coupling takes from the gap in r²SCAN on this structure."]}, "run_times": {"this_property": ["HSE06 single point with band energies (12 atoms, 30 k-points, bands at 6 k-points): 38 s on 16 vCPUs (Intel Xeon).", "r²SCAN single point, 2 runs (12 atoms): 13 s (30 k-points) and 65 s (108 k-points) on 4 vCPUs (Intel Xeon).", "r²SCAN single point with band energies, 2 runs (12 atoms, 30 k-points): 12 s (bands at 40 k-points) and 14 s (bands at 73 k-points) on 16 vCPUs (Intel Xeon).", "r²SCAN single point with band energies (12 atoms, 30 k-points, bands at 11 k-points): 20 s on 4 vCPUs (Intel Xeon).", "r²SCAN+SOC single point with band energies (12 atoms, 30 k-points, with a search for the band edges over many further k-points): 26 s on 16 vCPUs (Intel Xeon).", "Together these used 31 vCPU-minutes.", "Of these, the runs added for a study of the band edges with spin–orbit coupling (methods run: r²SCAN, r²SCAN+SOC) used 20 vCPU-minutes.", "A calculation may also rest on runs that weren't added for it."]}}